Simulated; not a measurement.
{"formula": "MnZnB", "space_group": "Cmcm", "property": "altermagnetism and spin splitting", "method": {"name": "r²SCAN", "program": "dft", "known_error": "Its classing of a given order agreed with a second analysis for all 137 antiferromagnets in our tests, so it is as sure as the calculated order and structure."}, "notes": ["The remaining notes are on the crystal's structure and ground state.", "r²SCAN can give a metal moments that are too large, or that the real one lacks, and can choose the wrong order."], "structure": {"cell": {"a": 3.038, "b": 13.952, "c": 2.994}, "sites": [["Mn", "4c", 0, 0.0818, 0.25], ["Zn", "4c", 0, 0.3022, 0.25], ["B", "4c", 0, 0.4663, 0.25]], "relaxed_in": "r²SCAN", "starting_structure": "a calculated one from the Alexandria database"}, "values": {"is_altermagnet": false, "largest_spin_moment_within_a_sphere_μB": 2.89}, "ground_state": {"method": "r²SCAN", "program": "dft", "energy_above_hull_meV_per_atom": 93, "magnetic_order": "antiferromagnetic"}, "notes_on_the_results": {"notes": ["In the calculated order, spins are parallel out to 2.99 Å, and opposed in all of the Mn–Mn pairs at 3.04 Å and in all at 4.08 Å. The real crystal's pattern can be another.", "It isn't an altermagnet, since a translation takes one spin's atoms to the other's, which makes the two spins' bands the same at every k-point. None of the orders that were searched is one."]}}